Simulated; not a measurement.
{"material": "Os(0001) on SnO₂-ended BaSnO₃(001) (cubic perovskite structure)", "family": "metal films on oxides and halides", "design": {"metal": "Os(0001)", "substrate": "BaSnO3(001):SnO2"}, "interface": "Os(0001) on SnO₂-ended BaSnO₃(001) (cubic perovskite structure)", "metal_structure": "hcp", "model": "A clean film on a clean face, at 0 K. It is strained to a common cell with at least six of its atoms to a layer, and never to a smaller one or a multiple of that, even where the two lattices match, so it usually meets the face at many different sites. The work of adhesion is the work to part them, or twice the metal's surface energy if that is less. The contact angle follows from it by the Young–Dupré equation.", "method": "r²SCAN+rVV10 with PAW at 450 eV, in the DFT code. The learned potential PET-MAD searched for the face's reconstruction and the film's placing, and DFT relaxed the lowest that it found, with the ceramic's lower half held and the film's outer layers rigid. There is no dipole correction. Each material's crystal and surface energy, and an insulator's band edges, were calculated once beforehand, and aren't among this design's timed runs.", "check_against_measurements": {"summary": "The work of adhesion was compared with published wetting, mostly read at second hand (Harding 1970, Ogino 1973, Li 1992, Gladkikh 2015, and others). Nearly all is of liquid drops, whose works were divided by 0.78, the median ratio of the liquids' measured tensions to the calculated surface energies. On 46 pairs, changes were 0.73 J/m² off, against 0.84 for predicting none, but changes of substrate alone were no better than predicting none, and Fe, Co and Ni on silica came out about 1 J/m² too low. So the least change is supported only for a change of metal. A single contact angle, fitted to all pairs, does better, at 0.60. Pairs that reacted in the laboratory were left out, though some are allowed here, such as Ti on MgO. The angle was not scored, and the height and the barrier are unchecked. Three pairs that were found later, on Y₂O₃ and BaTiO₃, were missed by 0.4 to 0.6 J/m², and leave those figures nearly as they are. Only 16 of the listed crystals were compared, so the rest are unchecked, as are films of Sb, Bi and compounds.", "properties": {"work of adhesion": {"bar": "missed, with an error in a change of 0.73 J/m² where at most 0.45 was allowed, and 73% of signs right where 80% were needed", "least_change_taken_as_resolved": "0.8 J/m²"}}, "failed": {"a work of adhesion's change between two substrates": "an error in a change of 0.68 J/m², against a bar of 0.45 and 0.60 for predicting no change"}}, "warnings": ["A barrier below about 1 eV may be no barrier at all, since r²SCAN's Fermi level stops near its own conduction edge, which lies up to 0.8 eV below HSE06's."], "caution": "Some of these results are doubtful; see the notes after them.", "work_of_adhesion_J_per_m2": 2.4, "work_to_part_J_per_m2": 2.4, "work_to_part_before_sides_relax_J_per_m2": 3.95, "work_to_part_by_PET_MAD_J_per_m2": 1.81, "given_back_as_sides_relax_J_per_m2": {"film": 0.12, "ceramic": 1.42}, "contact_angle_degrees": 110, "metal_surface_energy_J_per_m2": 3.64, "ceramic_surface_energy_mean_of_both_faces_J_per_m2": 1.4, "first_layer_above_highest_ceramic_atom_angstrom": 2.08, "first_layer_to_nearest_ceramic_atom": {"Os–Ba": {"least_angstrom": 4.58, "mean_angstrom": 4.83, "film_atoms": 15, "film_atoms_near_the_least": 10, "near_means_within_angstrom": 0.35}, "Os–O": {"least_angstrom": 2.04, "mean_angstrom": 2.59, "film_atoms": 15, "film_atoms_near_the_least": 9, "near_means_within_angstrom": 0.35}, "Os–Sn": {"least_angstrom": 2.58, "mean_angstrom": 3.01, "film_atoms": 15, "film_atoms_near_the_least": 7, "near_means_within_angstrom": 0.35}}, "in_the_top_angstrom_of_a_cell_of_the_bare_face": "2 O and 1 Sn", "area_angstrom2": 101.8, "film_principal_strains": [0.045, 0.0056], "angle_as_laid_between_film_shortest_in_plane_bond_and_face_shortest_repeat_degrees": 0.0, "k_mesh": [3, 2, 1], "electron_barrier_with_HSE06_edges_eV": -0.05, "ceramic_HSE06_gap_on_its_mesh_eV": 2.64, "barrier_range_over_the_middle_atoms_eV": 0.83, "barrier_definition": "The bulk's HSE06 conduction edge, lined up on the electrostatic potential at the slab's middle atoms, less the slab's r²SCAN+rVV10 Fermi level. The range is the span of those atoms' line-ups. That span is between single sites of a thin, relaxed slab, and isn't the mean's error. In 173 test designs the innermost atoms alone moved the mean by at most about 0.25 eV.", "bulk_HSE06_and_r2SCAN_edges_seconds_on_16_CPUs": 5, "structure_relaxed_by_PET_MAD": {"cell_angstrom": [[-8.237, 0.0, 0.0], [-4.118, -12.355, 0.0], [0.0, 0.0, 26.027]], "elements": ["Ba", "Ba", "Ba", "Ba", "Ba", "Ba", "O", "O", "O", "O", "O", "O", "Sn", "Sn", "Sn", "Sn", "Sn", "Sn", "O", "O", "O", "O", "O", "O", "O", "O", "O", "O", "O", "O", "Ba", "Ba", "Ba", "Ba", "Ba", "Ba", "O", "O", "O", "O", "O", "O", "Sn", "Sn", "Sn", "Sn", "Sn", "Sn", "O", "O", "O", "O", "O", "O", "O", "O", "O", "O", "O", "O", "Os", "Os", "Os", "Os", "Os", "Os", "Os", "Os", "Os", "Os", "Os", "Os", "Os", "Os", "Os", "Os", "Os", "Os", "Os", "Os", "Os", "Os", "Os", "Os", "Os", "Os", "Os", "Os", "Os", "Os", "Os", "Os", "Os", "Os", "Os", "Os", "Os", "Os", "Os", "Os", "Os", "Os", "Os", "Os", "Os", "Os", "Os", "Os", "Os", "Os", "Os", "Os", "Os", "Os", "Os", "Os", "Os", "Os", "Os", "Os"], "positions_angstrom": [[-8.236, -8.237, 5.596], [-8.236, -4.119, 5.596], [-4.118, -8.237, 5.596], [-4.118, -4.119, 5.596], [-4.118, -0.0, 5.596], [-8.236, -0.0, 5.596], [-6.177, -6.177, 5.5], [-6.177, -2.059, 5.5], [-2.059, -6.177, 5.5], [-2.059, -2.059, 5.5], [-6.177, -10.295, 5.5], [-10.296, -10.295, 5.5], [-6.178, -6.178, 7.538], [-6.178, -2.059, 7.538], [-2.059, -6.178, 7.538], [-2.059, -2.059, 7.538], [-6.178, -10.296, 7.538], [-10.296, -10.296, 7.538], [-8.237, -6.178, 7.538], [-8.237, -2.059, 7.538], [-4.118, -6.178, 7.538], [-4.118, -2.059, 7.538], [-8.237, -10.296, 7.538], [-4.118, -10.296, 7.538], [-6.178, -8.237, 7.538], [-6.178, -4.118, 7.538], [-10.296, -8.237, 7.538], [-2.059, -4.118, 7.538], [-2.059, 0.0, 7.538], [-6.178, 0.0, 7.538], [-8.242, -8.23, 9.693], [-8.207, -4.153, 9.655], [-4.087, -8.259, 9.487], [-4.159, -4.13, 9.52], [-4.102, 0.059, 9.524], [-0.012, -0.007, 9.518], [-6.371, -6.124, 9.705], [-6.17, -2.252, 9.684], [-1.855, -6.153, 9.702], [-2.08, -2.076, 9.666], [-6.376, -10.353, 9.696], [-10.138, -10.085, 9.618], [-6.079, -6.199, 11.736], [-6.163, -1.848, 11.723], [-10.397, -6.192, 11.732], [-2.111, -2.127, 11.687], [-6.11, -10.356, 11.734], [-10.41, -10.402, 11.66], [-8.239, -6.109, 12.037], [-8.386, -1.308, 11.96], [-4.117, -6.252, 11.086], [-4.113, -2.933, 11.954], [-8.285, -10.502, 12.035], [-4.144, -10.225, 11.118], [-6.503, -8.294, 11.944], [-6.779, -3.775, 12.043], [-10.023, -8.305, 11.973], [-1.489, -3.978, 11.976], [-6.948, -12.685, 12.005], [-10.244, -12.321, 11.013], [-17.978, -8.346, 14.088], [-12.402, -8.368, 14.211], [-11.062, -10.832, 14.197], [-15.075, -8.351, 14.093], [-13.733, -10.816, 14.216], [-12.421, -13.338, 14.042], [-16.538, -10.755, 14.074], [-15.191, -13.117, 14.074], [-13.769, -15.921, 14.074], [-17.934, -13.324, 14.174], [-16.501, -15.699, 14.036], [-15.177, -18.272, 14.232], [-19.245, -15.89, 14.067], [-17.854, -18.253, 14.231], [-20.635, -18.295, 14.085], [-11.025, -7.543, 16.244], [-13.788, -7.538, 16.241], [-12.402, -9.97, 16.279], [-16.527, -7.538, 16.175], [-15.17, -9.974, 16.199], [-13.774, -12.503, 16.201], [-17.889, -9.976, 16.196], [-16.522, -12.426, 16.218], [-15.15, -14.916, 16.141], [-19.301, -12.495, 16.224], [-17.899, -14.96, 16.168], [-16.521, -17.332, 16.264], [-12.411, -14.95, 16.144], [-19.285, -17.409, 16.212], [-13.764, -17.416, 16.219], [-17.898, -8.35, 18.372], [-12.407, -8.35, 18.372], [-11.035, -10.821, 18.372], [-15.153, -8.35, 18.372], [-13.78, -10.821, 18.372], [-12.407, -13.292, 18.372], [-16.526, -10.821, 18.372], [-15.153, -13.292, 18.372], [-13.78, -15.763, 18.372], [-17.898, -13.292, 18.372], [-16.526, -15.763, 18.372], [-15.153, -18.234, 18.372], [-19.271, -15.763, 18.372], [-17.898, -18.234, 18.372], [-20.644, -18.234, 18.372], [-11.035, -7.526, 20.527], [-13.78, -7.526, 20.527], [-12.407, -9.997, 20.527], [-16.526, -7.526, 20.527], [-15.153, -9.997, 20.527], [-13.78, -12.468, 20.527], [-17.898, -9.997, 20.527], [-16.526, -12.468, 20.527], [-15.153, -14.939, 20.527], [-19.271, -12.468, 20.527], [-17.898, -14.939, 20.527], [-16.526, -17.41, 20.527], [-12.407, -14.939, 20.527], [-19.271, -17.41, 20.527], [-13.78, -17.41, 20.527]]}, "structure_relaxed_by_DFT": {"cell_angstrom": [[-8.237, 0.0, 0.0], [-4.118, -12.355, 0.0], [0.0, 0.0, 26.027]], "elements": ["Ba", "Ba", "Ba", "Ba", "Ba", "Ba", "O", "O", "O", "O", "O", "O", "Sn", "Sn", "Sn", "Sn", "Sn", "Sn", "O", "O", "O", "O", "O", "O", "O", "O", "O", "O", "O", "O", "Ba", "Ba", "Ba", "Ba", "Ba", "Ba", "O", "O", "O", "O", "O", "O", "Sn", "Sn", "Sn", "Sn", "Sn", "Sn", "O", "O", "O", "O", "O", "O", "O", "O", "O", "O", "O", "O", "Os", "Os", "Os", "Os", "Os", "Os", "Os", "Os", "Os", "Os", "Os", "Os", "Os", "Os", "Os", "Os", "Os", "Os", "Os", "Os", "Os", "Os", "Os", "Os", "Os", "Os", "Os", "Os", "Os", "Os", "Os", "Os", "Os", "Os", "Os", "Os", "Os", "Os", "Os", "Os", "Os", "Os", "Os", "Os", "Os", "Os", "Os", "Os", "Os", "Os", "Os", "Os", "Os", "Os", "Os", "Os", "Os", "Os", "Os", "Os"], "positions_angstrom": [[-8.236, -8.237, 5.596], [-8.236, -4.119, 5.596], [-4.118, -8.237, 5.596], [-4.118, -4.119, 5.596], [-4.118, -0.0, 5.596], [-8.236, -0.0, 5.596], [-6.177, -6.177, 5.5], [-6.177, -2.059, 5.5], [-2.059, -6.177, 5.5], [-2.059, -2.059, 5.5], [-6.177, -10.295, 5.5], [-10.296, -10.295, 5.5], [-6.178, -6.178, 7.538], [-6.178, -2.059, 7.538], [-2.059, -6.178, 7.538], [-2.059, -2.059, 7.538], [-6.178, -10.296, 7.538], [-10.296, -10.296, 7.538], [-8.237, -6.178, 7.538], [-8.237, -2.059, 7.538], [-4.118, -6.178, 7.538], [-4.118, -2.059, 7.538], [-8.237, -10.296, 7.538], [-4.118, -10.296, 7.538], [-6.178, -8.237, 7.538], [-6.178, -4.118, 7.538], [-10.296, -8.237, 7.538], [-2.059, -4.118, 7.538], [-2.059, 0.0, 7.538], [-6.178, 0.0, 7.538], [-8.247, -8.233, 9.723], [-8.199, -4.145, 9.678], [-4.085, -8.261, 9.492], [-4.151, -4.126, 9.525], [-4.102, 0.061, 9.523], [-0.03, -0.023, 9.517], [-6.383, -6.125, 9.679], [-6.155, -2.268, 9.655], [-1.845, -6.149, 9.675], [-2.073, -2.085, 9.64], [-6.399, -10.346, 9.667], [-10.123, -10.066, 9.595], [-6.07, -6.201, 11.716], [-6.137, -1.82, 11.714], [-10.405, -6.195, 11.715], [-2.114, -2.126, 11.67], [-6.1, -10.363, 11.711], [-10.432, -10.429, 11.645], [-8.24, -6.099, 12.018], [-8.41, -1.294, 11.967], [-4.118, -6.242, 11.021], [-4.096, -2.962, 11.955], [-8.284, -10.505, 12.024], [-4.156, -10.24, 11.037], [-6.469, -8.296, 11.95], [-6.809, -3.725, 12.047], [-10.06, -8.306, 11.979], [-1.47, -3.955, 11.988], [-6.996, -12.712, 11.986], [-10.266, -12.324, 10.924], [-17.967, -8.344, 14.095], [-12.409, -8.365, 14.187], [-11.053, -10.833, 14.184], [-15.095, -8.352, 14.105], [-13.758, -10.816, 14.203], [-12.416, -13.288, 14.034], [-16.549, -10.766, 14.077], [-15.203, -13.123, 14.08], [-13.776, -15.922, 14.084], [-17.944, -13.32, 14.17], [-16.512, -15.721, 14.038], [-15.172, -18.277, 14.221], [-19.249, -15.879, 14.072], [-17.871, -18.249, 14.222], [-20.638, -18.288, 14.095], [-11.027, -7.542, 16.213], [-13.795, -7.535, 16.208], [-12.406, -9.994, 16.246], [-16.53, -7.541, 16.164], [-15.176, -9.986, 16.192], [-13.78, -12.491, 16.185], [-17.893, -9.988, 16.189], [-16.531, -12.442, 16.202], [-15.159, -14.925, 16.139], [-19.293, -12.478, 16.213], [-17.9, -14.962, 16.167], [-16.523, -17.354, 16.236], [-12.409, -14.943, 16.133], [-19.288, -17.403, 16.195], [-13.77, -17.413, 16.201], [-17.901, -8.36, 18.299], [-12.41, -8.36, 18.299], [-11.037, -10.83, 18.299], [-15.155, -8.36, 18.299], [-13.783, -10.83, 18.299], [-12.41, -13.302, 18.299], [-16.528, -10.83, 18.299], [-15.155, -13.302, 18.299], [-13.783, -15.772, 18.299], [-17.901, -13.302, 18.299], [-16.528, -15.772, 18.299], [-15.155, -18.243, 18.299], [-19.274, -15.772, 18.299], [-17.901, -18.243, 18.299], [-20.646, -18.243, 18.299], [-11.037, -7.536, 20.455], [-13.783, -7.536, 20.455], [-12.41, -10.007, 20.455], [-16.528, -7.536, 20.455], [-15.155, -10.007, 20.455], [-13.783, -12.478, 20.455], [-17.901, -10.007, 20.455], [-16.528, -12.478, 20.455], [-15.155, -14.949, 20.455], [-19.274, -12.478, 20.455], [-17.901, -14.949, 20.455], [-16.528, -17.42, 20.455], [-12.41, -14.949, 20.455], [-19.274, -17.42, 20.455], [-13.783, -17.42, 20.455]]}, "notes_on_the_results": {"known_limit": "The work to part is the strained film's, while the metal's surface energy is the unstrained one. The contact angle, the cap on the work of adhesion and any interface energy therefore mix the two, and may be biased where the strain changes the film's area by over 5%, as it does in this cell. The size of that bias wasn't calculated. The size of a negative barrier is unsure. Such a value says only that this method finds no barrier, with r²SCAN+rVV10's Fermi level above even HSE06's bulk conduction edge. Electrons can then enter the ceramic and bend its bands over 1 to 3 nm, so the value depends on the depth at which it's read, which here is the middle of a thin slab. On TiO₂ and titanates, and less so on NaTaO₃ and WO₃, a negative value may come more from the line-up than from bending, as it depends on which atoms place the edge. Which atoms place the edge correctly wasn't established.", "warnings": ["The ceramic's top, from which the height is taken, is at its highest O, and 0.39 Å above the bare face's. Of the atoms in its outer 1 Å, 9 of 12 O have risen by 0.30 to 0.39 Å and 3 of 12 O have sunk by 0.62 to 0.73 Å. The rest have kept their heights within 0.1 Å."]}, "run_times": ["search of a film's placings with PET-MAD (120 atoms): 126 s on 16 vCPUs (AMD EPYC).", "r²SCAN+rVV10 relaxation of a slab, 5 runs (60 to 120 atoms): 65 to 1,374 s each on 16 vCPUs (AMD EPYC, Intel Xeon).", "r²SCAN+rVV10 levels of a slab (120 atoms): 75 s on 16 vCPUs (AMD EPYC)."]}